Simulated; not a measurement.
{"formula": "YNiBi2", "space_group": "P4/nmm", "property": "orbital make-up of the electronic states", "method": {"name": "r²SCAN, with Löwdin's projections of the states", "program": "our DFT code", "known_error": "In our tests on 61 crystals, our DFT code and VASP agreed within 0.05 eV on a centre and 1 point on a share nine times in ten, but another choice of orbitals often changes a share by 10 to 60% of itself, and typically moves a centre by 0.1 eV, or by 0.3 for an early metal's d and 0.7 for a metal's p."}, "notes": ["Our DFT code projects the states on free atoms' orbitals, made orthogonal by Löwdin's method, and our own script averages over energy, so counts and shares are approximate.", "A shell's centre is the mean energy of the middle 80% of its filled states, over all its element's atoms, and its marks are the means around their 10% and 90% points. Its count includes its share of the bonds, so a formally empty shell has one too.", "Energies are from the Fermi level, and states are counted down to −12 eV, or −17 for Y 4d, Bi 6s and Bi 6p. A shell may have gaps between its marks, so its centre is a mean and needn't be a level. Weight in a distant band can pull a mark far out, and the centre too.", "Densities of states are of both spins, and are converged to about 5%, except beside narrow peaks and in dips. Those at the Fermi level are averaged over about 0.1 eV, so beside a steep edge they take in its tail.", "The rest of the states lies in shells that aren't named, such as most elements' outer s, or in no orbital, as between the atoms. Most metals' empty p shells aren't projected on, so their neighbours' counts and shares take in part of that weight.", "The d shell of Y is wide enough to take in part of the neighbours' states, so its weight in the filled states and at the Fermi level can be too high.", "These states are calculated without spin–orbit coupling, which would split Bi 6p."], "structure": {"origin_choice": 2, "cell": {"a": 4.521, "c": 9.416}, "sites": [["Y", "2c", 0.25, 0.25, 0.2278], ["Ni", "2a", 0.75, 0.25, 0], ["Bi", "2b", 0.75, 0.25, 0.5], ["Bi", "2c", 0.25, 0.25, 0.8559]], "relaxed_in": "r²SCAN", "starting_structure": "a calculated one from the Alexandria database"}, "values": {"filled_shells": {"Y 4d": {"electrons_per_atom": 2.1, "centre_eV": -2.47, "lower_mark_eV": null, "upper_mark_eV": -0.4}, "Ni 3d": {"electrons_per_atom": 9.0, "centre_eV": -1.63, "lower_mark_eV": -3.0, "upper_mark_eV": -0.6}, "Bi 6s": {"electrons_per_atom": 1.7, "centre_eV": -11.26, "lower_mark_eV": -12.5, "upper_mark_eV": -6.8}, "Bi 6p": {"electrons_per_atom": 3.5, "centre_eV": -3.11, "lower_mark_eV": -5.5, "upper_mark_eV": -0.9}}, "states_at_the_fermi_level_per_eV_per_atom": 0.54, "mean_states_per_eV_per_atom_in_ranges_from_the_fermi_level": {"−1.5 to 0 eV": 1.01, "−0.3 to 0 eV": 0.68, "0 to 0.3 eV": 0.45, "0 to 1.5 eV": 0.34}, "shares_at_the_fermi_level_percent": {"Bi 6p": 37, "Ni 3d": 33, "Y 4d": 24, "Bi 6s": 2, "the rest": 4}, "states_at_the_fermi_level_per_eV_per_atom_of_its_element": {"Y 4d": 0.52, "Ni 3d": 0.71, "Bi 6s": 0.024, "Bi 6p": 0.4}}, "ground_state": {"method": "r²SCAN", "program": "our DFT code", "energy_above_hull_meV_per_atom": 63, "magnetic_order": "none"}, "notes_on_the_results": {"notes": ["Part of Y 4d lies far down, among the s bands, which pull its lower mark down to −8.4 eV, so that isn't given as a value.", "Within 1.5 eV of the Fermi level the density of states, per eV and atom and averaged over about 0.1 eV, is highest (2.62) at the lower end of that range. Within 1.5 eV of the Fermi level it is lowest (0.26) at +1.20 eV."]}, "run_times": {"this_property": ["Our DFT code, r²SCAN single point with density of states (8 atoms, 256 k-points, 1,575-point k-mesh for the density of states): 22 s on 16 vCPUs (Intel Xeon)."]}}